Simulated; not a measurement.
{"formula": "HoMnO3", "space_group": "P6_3cm", "property": "the elastic constants, and the bulk, shear and Young's moduli", "method": {"name": "small strains, starting from the crystal as relaxed in PBE+U (U = 3.9 eV on Mn)", "program": "our DFT code", "run_in": "PBE+U", "as_run": ["Our DFT code strained the relaxed crystal, in PBE+U."], "in_general": "The cell is strained slightly along each independent direction, its atoms are relaxed, and the elastic constants are read from the stresses, in the ground state's own method and magnetic order. The moduli are Hill's means for a dense polycrystal at 0 K. They say how a perfect crystal gives at first, and nothing of when it yields or breaks. Our DFT code, VASP or ABINIT gives the forces and stresses, and our own scripts fit the constants to them. Outside our DFT code they also relax the atoms, and they correct VASP's stress for its cutoff.", "caveats": ["Our PAW files hold the 4f electrons of Ho in the core, as those of a trivalent ion, so its 4f moments and levels are left out unless a method treats that shell by name."]}, "notes": ["Our DFT code strained the relaxed crystal, in PBE+U."], "caution": "Some of these results are doubtful; see the notes after them.", "structure": {"cell": {"a": 6.2, "c": 11.494}, "sites": [["Ho", "2a", 0, 0, 0], ["Ho", "4b", "1/3", "2/3", 0.0435], ["Mn", "6c", 0.3335, 0, 0.2746], ["O", "2a", 0, 0, 0.2994], ["O", "4b", "1/3", "2/3", 0.2536], ["O", "6c", 0.3074, 0, 0.1098], ["O", "6c", 0.3588, 0, 0.4393]], "relaxed_in": "PBE+U (U = 3.9 eV on Mn)", "starting_structure": "a measured one from the Crystallography Open Database"}, "values": {"bulk_modulus_in_GPa": 148, "shear_modulus_in_GPa": 62, "Young's_modulus_in_GPa": 162}, "notes_on_the_results": {"notes": ["Elastic constants in GPa (atoms relaxed under strains of about 2%, x along a and y in the plane of a and b): C₁₁ = 196, C₁₂ = 115, C₁₃ = 111, C₃₃ = 286, C₄₄ = 86.8.", "A polycrystal, by Hill's mean: bulk modulus 148 GPa, shear modulus 61.6 GPa, Young's modulus 162 GPa, Poisson's ratio 0.32.", "A strain moves atoms by up to 0.08 Å, so a constant may depend on the strain's size."]}, "run_times": {"this_calculation": ["Our DFT code, PBE+U relaxation in a fixed cell for the elastic constants, 3 runs (30 atoms, 726 k-points, spin-polarised): from 4.2 min (4 steps) to 7.6 min (6 steps) on 16 vCPUs, summing to 17 min.", "Our DFT code, PBE+U relaxation in a fixed cell for the elastic constants, 2 runs (30 atoms, 726 k-points, spin-polarised, 7 steps): 14 to 36 min each on 32 vCPUs.", "Our DFT code, PBE+U single point for the elastic constants (30 atoms, 726 k-points, spin-polarised): 2.3 min on 16 vCPUs (Intel Xeon).", "Together these used 32 vCPU-hours."]}}